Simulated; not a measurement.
{"reaction": "WOF4 + SiH4 → W(O)HF3 + SiH3F", "what": "Exchange of F in tetrafluorooxotungsten with SiH4, giving the hydride and SiH3–F, in the gas", "about": "Each species is calculated as one uncharged molecule in vacuum, in its lowest form found, whatever its form in a real solid, liquid or vapour. Molecules are chosen to fill series, and some have never been made.", "series": ["Exchange of X in W(O)X4 with SiH4, giving the hydride and SiH3–X, in the gas", "Exchange of F in WOF4 with a co-reactant, in the gas"], "method": {"program": "The DFT code, in Gaussian basis sets, with all electrons and scalar relativity (X2C).", "structures": "Shapes, conformers and spins were searched with the learned potential OrbMol-v2. The lowest few of each spin were then relaxed in PBE0-D3(BJ), which also gave the harmonic vibrations. That used x2c-TZVPPall on C and H, and the energies' basis on other atoms.", "energies": "Single points on those structures, each with a search for lower electronic states, in x2c-TZVPPall (quadruple zeta from K on) with added diffuse functions, and with no counterpoise correction. Open shells are unrestricted, and so is a singlet where that lowers it. Each species has the spin that is lowest in ωB97M-V, which is the main method. ωB97M(2) is a double hybrid.", "CCSD(T)": "On restricted Hartree–Fock orbitals, in x2c-TZVPPall, plus MP2's change on going to x2c-QZVPPall with added diffuse functions. Hf to Hg instead have cc-pwCVTZ-PP and cc-pwCVQZ-PP, with core potentials. The valence is correlated, with any shells just under it, and the rest is frozen. It isn't extrapolated to a complete basis.", "thermal_terms": "An ideal gas at 1 bar, of rigid rotors with PBE0-D3(BJ)'s unscaled harmonic vibrations. The entropy of modes under about 100 cm⁻¹ is damped by Grimme's formula. Only one conformer counts, so entropies and free energies of floppy molecules are rough. All the methods share these terms, and the spin–orbit shift.", "charges_and_bond_orders": "Intrinsic charges and spin populations come from the DFT code's own form of intrinsic atomic orbitals, and bond orders are Wiberg–Mayer indices in similar orbitals.", "spin_orbit_coupling": "Its shift is that of self-consistent two-component PBE0, in a triple-zeta basis with spin–orbit core potentials on heavy atoms. A light degenerate radical has its first-order lowering instead, and a free F, Cl or Br atom has its hydride's shift plus that lowering (an atom's from the DFT code's built-in PBE atom)."}, "check_against_measurements": "This reaction counts as unchecked, as the check had too few cases like it. On 30 measured exchange enthalpies (nearly all the mean, per ligand, of replacing all of a centre's halides, methyls or hydrides with HF or water), ωB97M-V is off by a mean of 5 kJ/mol (11%), and passes the marks that were set beforehand.", "check_of_the_search": "Of 139 random reactions that were searched again, with 2.5 times the effort and other random starts, 0 of 263 species and 2 of 32 saddles came out over 4 kJ/mol lower. The largest fall in a barrier was 41 kJ/mol (13%). The reaction enthalpies moved by a mean of 0.1 kJ/mol (0.04%). That leaves out 1 whose repeat hadn't ended.", "products_less_reactants": {"enthalpy_at_298_K_kJ_per_mol": {"ωB97M-V": 8.0, "PBE0-D3(BJ)": 14.5, "r²SCAN-D4": 23.5, "ωB97M(2)": 11.0, "CCSD(T)": 8.6}, "agreement": "The 5 values agree on its sign. They span 16 kJ/mol, or 196% of ωB97M-V's.", "its_parts_kJ_per_mol": {"ωB97M-V electronic energy": 6.4, "spin–orbit shift": -0.9, "PBE0-D3(BJ) zero-point energy": 4.2, "heating to 298 K": -1.7}, "PBE0-D3(BJ)_entropy_at_298_K_J_per_mol_K": 29, "ωB97M-V_Gibbs_energy_at_1_bar_kJ_per_mol": {"298 K": -1, "500 K": -7, "700 K": -12}, "D3(BJ)_dispersion's_part_of_PBE0's_value_kJ_per_mol": 0.3}, "barrier": {"path": "One step, in the reactant's spin, in which one molecule of silane passes a hydrogen to the centre and takes the ligand, through a four-membered ring. No other mechanism was searched, and one may be faster.", "search": "It's the lowest found in 16 tries with the learned potential OrbMol-v2, refined in PBE0-D3(BJ). It was followed downhill to both sides in PBE0-D3(BJ) too.", "check_against_measurements": "This kind of step is unchecked, as the check had no such case. A check on 9 measured activation energies (of β-hydride elimination from alkyls of B, Al and Ga, and of the decay of SiH4, Si2H6 and GeH4) missed its marks, as only 5 gave a saddle in PBE0. With ωB97M-V added for such saddles, 9 of the same cases give one, and ωB97M-V is off by a mean of 10 kJ/mol (6.3%), and most on Si2H6, whose saddle lies under its products. Its changes between like molecules are 83% off, and too few are clear for a verdict.", "from_the_separate_reactants_to_the_saddle_without_tunnelling": {"enthalpy_at_298_K_kJ_per_mol": {"ωB97M-V": 98.2, "PBE0-D3(BJ)": 96.3, "r²SCAN-D4": 94.8, "ωB97M(2)": 96.1, "CCSD(T)": 97.6}, "agreement": "The 5 values agree on its sign. They span 3 kJ/mol, or 3% of ωB97M-V's.", "its_parts_kJ_per_mol": {"ωB97M-V electronic energy": 93.9, "spin–orbit shift": 0.1, "PBE0-D3(BJ) zero-point energy": 7.9, "heating to 298 K": -3.6}, "PBE0-D3(BJ)_entropy_at_298_K_J_per_mol_K": -136, "ωB97M-V_Gibbs_energy_at_1_bar_kJ_per_mol": {"298 K": 139, "500 K": 167, "700 K": 196}, "D3(BJ)_dispersion's_part_of_PBE0's_value_kJ_per_mol": -10.6}, "saddle_in_PBE0-D3(BJ)": {"imaginary_wavenumber_cm⁻¹": 295, "breaking": [{"bond": "Si–H", "length_Å": 1.692, "order": 0.46}, {"bond": "W–F", "length_Å": 2.071, "order": 0.37}], "forming": [{"bond": "W–H", "length_Å": 1.919, "order": 0.31}, {"bond": "F–Si", "length_Å": 1.862, "order": 0.32}], "moving_hydrogen's_intrinsic_charge_e": -0.27, "centre's_intrinsic_charge_e": 2.18, "atoms_Å": "W 0.000 0.000 0.000; O -0.951 -1.134 -0.784; F -1.264 0.895 0.995; F 1.622 -0.234 -0.848; F -0.509 1.221 -1.593; F 0.640 -0.822 1.500; Si 0.363 2.824 -1.222; H 0.736 1.771 0.049; H 0.276 3.051 -2.688; H 1.715 3.362 -0.891; H -0.688 3.554 -0.488"}}, "rates": {"method": "Transition-state theory for this one path, with no tunnelling or recrossing, for a free precursor molecule in 100 Pa of the co-reactant. It's capped where the step or its reverse would outrun the collisions of hard spheres 5 Å across. It's the forward rate alone, in the high-pressure limit, so a small molecule at a reactor's pressure can be far slower, and a surface far faster. The rates aren't checked against measurements, and an error of 10 kJ/mol changes one 8-fold at 300 °C. The methods share their entropies, whose error can be tenfold too, and isn't in the spread.", "200 °C": {"log10_of_the_rate_per_s": {"ωB97M-V": -8.1, "PBE0-D3(BJ)": -7.8, "r²SCAN-D4": -7.7, "ωB97M(2)": -7.8, "CCSD(T)": -8.0}, "spread_across_methods_in_powers_of_ten": 0.4, "in_ωB97M-V": {"set_by": "the saddle", "ΔH_kJ_per_mol": 99, "log10_of_the_prefactor_of_exp(−ΔH/RT)_per_s": 2.8}}, "300 °C": {"log10_of_the_rate_per_s": {"ωB97M-V": -6.1, "PBE0-D3(BJ)": -5.9, "r²SCAN-D4": -5.8, "ωB97M(2)": -5.9, "CCSD(T)": -6.1}, "spread_across_methods_in_powers_of_ten": 0.3, "in_ωB97M-V": {"set_by": "the saddle", "ΔH_kJ_per_mol": 99, "log10_of_the_prefactor_of_exp(−ΔH/RT)_per_s": 2.9}}, "400 °C": {"log10_of_the_rate_per_s": {"ωB97M-V": -4.7, "PBE0-D3(BJ)": -4.6, "r²SCAN-D4": -4.5, "ωB97M(2)": -4.6, "CCSD(T)": -4.7}, "spread_across_methods_in_powers_of_ten": 0.3, "in_ωB97M-V": {"set_by": "the saddle", "ΔH_kJ_per_mol": 99, "log10_of_the_prefactor_of_exp(−ΔH/RT)_per_s": 3.0}}}, "species": [{"species": "WOF4", "name": "tetrafluorooxotungsten", "formula": "F4OW", "spin": "singlet", "starts_relaxed": {"by the learned potential": 16, "by DFT, until clearly higher": 3}, "in_PBE0-D3(BJ)": {"bonds_to_the_centre": [{"ligand": "O", "count": 1, "distances_Å": {"W–O": 1.666}, "bond_order": 1.96, "relaxed_force_constant_N_per_m": 1038, "ligand's_intrinsic_charge_e": -0.49}, {"ligand": "F", "count": 4, "distances_Å": {"W–F": 1.843}, "bond_order": 0.77, "relaxed_force_constant_N_per_m": 486, "ligand's_intrinsic_charge_e": -0.45}], "angles_degrees": {"F–W–F": [86, 149], "F–W–O": [105]}, "centre's_charge_e": {"intrinsic": 2.3, "Bader": 3.28}, "dipole_moment_D": 0.4, "highest_filled_level_eV": -11.69, "orbital_gap_eV": 7.7, "zero_point_energy_kJ_per_mol": 34.0, "entropy_at_298_K_J_per_mol_K": 340, "strongest_harmonic_infrared_bands_[cm⁻¹,km/mol]": [[239, 43], [302, 13], [705, 451], [744, 46], [1106, 109]], "atoms_Å": "W 0.000 0.000 0.000; O -1.034 -1.286 0.222; F -0.773 1.410 0.900; F 1.381 -0.655 -1.030; F -0.579 0.834 -1.538; F 1.187 -0.078 1.408"}}, {"species": "SiH4", "name": "silane", "formula": "H4Si", "smiles": "[SiH4]", "spin": "singlet"}, {"species": "W(O)HF3", "name": "trifluorohydridooxotungsten", "formula": "HF3OW", "spin": "singlet", "starts_relaxed": {"by the learned potential": 16, "by DFT, until clearly higher": 3}, "in_PBE0-D3(BJ)": {"bonds_to_the_centre": [{"ligand": "O", "count": 1, "distances_Å": {"W–O": 1.669}, "bond_order": 1.93, "relaxed_force_constant_N_per_m": 1018, "ligand's_intrinsic_charge_e": -0.5}, {"ligand": "H", "count": 1, "distances_Å": {"W–H": 1.705}, "bond_order": 0.79, "relaxed_force_constant_N_per_m": 243, "ligand's_intrinsic_charge_e": -0.19}, {"ligand": "F", "count": 1, "distances_Å": {"W–F": 1.856}, "bond_order": 0.71, "relaxed_force_constant_N_per_m": 454, "ligand's_intrinsic_charge_e": -0.48}, {"ligand": "F", "count": 2, "distances_Å": {"W–F": 1.84}, "bond_order": 0.81, "relaxed_force_constant_N_per_m": 494, "ligand's_intrinsic_charge_e": -0.44}], "angles_degrees": {"F–W–F": [89, 152], "F–W–H": [81, 135], "F–W–O": [102, 120], "H–W–O": [106]}, "centre's_charge_e": {"intrinsic": 2.05, "Bader": 3.01}, "dipole_moment_D": 0.58, "highest_filled_level_eV": -10.2, "orbital_gap_eV": 6.39, "zero_point_energy_kJ_per_mol": 48.0, "entropy_at_298_K_J_per_mol_K": 335, "strongest_harmonic_infrared_bands_[cm⁻¹,km/mol]": [[619, 51], [698, 252], [749, 76], [1100, 122], [2057, 83]], "atoms_Å": "W 0.000 0.000 0.000; O 0.451 1.028 -1.236; H 1.431 -0.785 0.491; F -1.776 -0.075 0.535; F -0.216 -1.600 -0.882; F 0.390 0.995 1.498"}}, {"species": "SiH3F", "name": "fluorosilane", "formula": "H3FSi", "spin": "singlet", "starts_relaxed": {"by the learned potential": 16, "by DFT, until clearly higher": 3}, "in_PBE0-D3(BJ)": {"bonds_to_the_centre": [{"ligand": "H", "count": 3, "distances_Å": {"Si–H": 1.481}, "bond_order": 0.93, "relaxed_force_constant_N_per_m": 290, "ligand's_intrinsic_charge_e": -0.15}, {"ligand": "F", "count": 1, "distances_Å": {"Si–F": 1.601}, "bond_order": 0.66, "relaxed_force_constant_N_per_m": 518, "ligand's_intrinsic_charge_e": -0.57}], "angles_degrees": {"F–Si–H": [108], "H–Si–H": [111]}, "centre's_charge_e": {"intrinsic": 1.01, "Bader": 2.88}, "dipole_moment_D": 1.3, "highest_filled_level_eV": -9.79, "orbital_gap_eV": 9.32, "zero_point_energy_kJ_per_mol": 71.4, "entropy_at_298_K_J_per_mol_K": 239, "strongest_harmonic_infrared_bands_[cm⁻¹,km/mol]": [[717, 103], [871, 65], [954, 155], [979, 183], [2250, 287]], "atoms_Å": "Si 0.000 0.000 0.000; H 0.004 1.118 -0.970; H -0.949 0.270 1.104; H 1.362 -0.237 0.529; F -0.480 -1.324 -0.762"}}], "run_times": ["search over shapes, conformers and spins, with the learned potential OrbMol-v2, 4 runs (5 to 6 atoms): 10 to 21 s each on 4 vCPUs (AMD EPYC, Intel Xeon).", "PBE0-D3(BJ) relaxations and vibrations, in the DFT code, 4 runs (5 to 6 atoms): 10 to 369 s each on 4 vCPUs (AMD EPYC).", "single points in four functionals, with PBE0's charges and bond orders, in the DFT code, 4 runs (5 to 6 atoms): 12 to 45 s each on 4 vCPUs (AMD EPYC).", "PBE0 single points without and with spin–orbit coupling, in the DFT code, 5 runs (5 to 11 atoms): 2 to 11 s each on 4 vCPUs (AMD EPYC).", "CCSD(T) in a triple-zeta basis, and MP2 in a quadruple-zeta one, in the DFT code, 2 runs (6 to 11 atoms): 30 to 150 s each on 16 vCPUs (AMD EPYC).", "CCSD(T) in a triple-zeta basis, and MP2 in a quadruple-zeta one, in the DFT code, 2 runs (5 atoms): 4 to 5 s each on 4 vCPUs (AMD EPYC).", "CCSD(T) in a triple-zeta basis, and MP2 in a quadruple-zeta one, in the DFT code (6 atoms): 37 s on 8 vCPUs (AMD EPYC).", "search for the saddle point, with the learned potential OrbMol-v2 (11 atoms): 148 s on 4 vCPUs (AMD EPYC).", "PBE0-D3(BJ) saddle search and vibrations, in the DFT code (11 atoms): 486 s on 8 vCPUs (AMD EPYC).", "single points in four functionals, with PBE0's charges and bond orders, in the DFT code (11 atoms): 73 s on 8 vCPUs (AMD EPYC)."]}